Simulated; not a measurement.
{"formula": "RbCuCo2Br8", "space_group": "P-3", "property": "band gap", "method": {"name": "HSE06, without phonons or spin–orbit coupling", "program": "dft", "known_error": "In our tests on 44 magnetic insulators of 3d metals, HSE06 missed the measured gap, mostly an edge of absorption, by 0.7 eV on average, and was usually too wide."}, "notes": ["The least direct gap is taken within one spin.", "HSE06's band edges were sought on its k-mesh, at points where the ground state's bands lie at or near their edges, and where its own levels pointed to a narrower gap. So a place that symmetry doesn't fix is usually taken from those bands, and is only rough.", "HSE06 can hold up moments and open a false gap in a compound that is really a metal, as many with one d electron or a mixed valence are.", "Coordinates of k are in the reciprocal axes of the conventional cell.", "The remaining notes are on the crystal's structure and ground state.", "r²SCAN binds monovalent Cu in halides too weakly against divalent Cu and the metal, by 0.3 to 0.5 eV for each Cu atom in our tests against measurement. So it makes the real CuCl, CuBr and CuI unstable, and halides with less Cu too stable.", "r²SCAN+U+rVV10 can choose the wrong magnetic order, or give one to a crystal that really has none."], "caution": "The crystal's structure or ground state is in some doubt; see the notes after the results.", "values": {"band_gap_eV": 0.42, "gap_type": "indirect", "valence_top_at": "near k = (0.67, −0.33, 0.44)", "conduction_bottom_at": "near k = (0.14, 0.25, 0.35)", "least_direct_gap_eV": 0.57, "least_direct_gap_at": "near k = (0.19, 0.29, 0.35)", "sizes_of_the_largest_moments_within_atomic_spheres_μB": {"Co": 2.54, "Cu": 0.63, "Br": 0.1}}, "structure": {"cell": {"a": 6.501, "c": 9.07}, "sites": [["Rb", "1a", 0, 0, 0], ["Cu", "1b", 0, 0, 0.5], ["Co", "2d", "1/3", "2/3", 0.2669], ["Br", "2d", "1/3", "2/3", 0.0072], ["Br", "6g", -0.0206, 0.3027, 0.3366]], "relaxed_in": "r²SCAN+U+rVV10 (U = 2.3 eV on Co)", "starting_structure": "a calculated one from the Alexandria database"}, "ground_state": {"method": "r²SCAN+U+rVV10", "program": "dft", "energy_above_hull_meV_per_atom": 75, "band_gap_eV": 0.0, "magnetic_order": "ferrimagnetic"}, "notes_on_the_results": {"notes": ["Both edges belong to the majority spin.", "The remaining notes are on the crystal's structure and ground state.", "The Cu and Co ions lie on a symmetry axis and, by a rough count from the net moment, may have their d level partly filled, and no run started from a Jahn–Teller distortion that alternates from ion to ion. So r²SCAN+U+rVV10 could have missed a gap that needs such a distortion, or an order of the orbitals or charges.", "The crystal comes out as a metal with its U, which suits insulators: a U favours moments, and an order of charges or orbitals that would open a gap can be missed."]}, "run_times": {"this_property": ["HSE06 single point with band energies, 4 runs (12 atoms, 48 k-points, spin-polarised): from 65 s (bands at 6 k-points) to 3.2 min (bands at 20 k-points) on 16 vCPUs (Intel Xeon), summing to 8.0 min.", "HSE06 single point with band energies (12 atoms, 48 k-points, bands at 6 k-points, spin-polarised): 52 s on 32 vCPUs (Intel Xeon).", "PBEsol+U single point, 6 runs (12 atoms, 9 k-points, spin-polarised): 8 to 12 s each on 4 vCPUs (Intel Xeon), summing to 64 s.", "PBEsol+U search for the lowest filling of the orbitals (12 atoms, 9 k-points, spin-polarised, light settings): 18 s on 4 vCPUs (Intel Xeon).", "Together these used 2.7 vCPU-hours."]}}